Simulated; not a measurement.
{"formula": "SrLaFeO4", "space_group": "I4mm", "property": "band gap", "method": {"name": "HSE06, without phonons or spin–orbit coupling", "program": "dft", "known_error": "In our tests on 44 magnetic insulators of 3d metals, HSE06 missed the measured gap, mostly an edge of absorption, by 0.7 eV on average, and was usually too wide."}, "notes": ["Whether the gap is direct is judged in the zone of the magnetic cell, which is twice as large as the crystal's primitive cell and folds its bands.", "Excitations within a partly filled d shell can absorb light far below this gap.", "The remaining notes are on the crystal's structure and ground state.", "r²SCAN+U can choose the wrong magnetic order, or give one to a crystal that really has none."], "structure": {"cell": {"a": 3.885, "c": 12.613}, "sites": [["Sr", "2a", 0, 0, 0], ["La", "2a", 0, 0, 0.2836], ["Fe", "2a", 0, 0, 0.6361], ["O", "2a", 0, 0, 0.4713], ["O", "2a", 0, 0, 0.8092], ["O", "4b", 0, 0.5, 0.1477]], "relaxed_in": "r²SCAN+U (U = 2.5 eV on Fe)", "starting_structure": "a calculated one from the Materials Project"}, "values": {"band_gap_eV": 3.59, "gap_type": "direct", "least_direct_gap_eV": 3.59, "sizes_of_the_largest_moments_within_atomic_spheres_μB": {"Fe": 3.92, "O": 0.1}}, "measured": ["Measured on SrLaFeO4 (K2NiF4 type, I4/mmm): ordered moment 4.96 μB (single crystal, for Fe)."], "ground_state": {"method": "r²SCAN+U", "program": "dft", "energy_above_hull_meV_per_atom": 11, "band_gap_eV": 2.62, "magnetic_order": "antiferromagnetic"}, "notes_on_the_results": {"notes": ["The remaining notes are on the crystal's structure and ground state.", "The crystal lies 11 meV per atom above another structure of this formula, one from our own calculations in space group P4/nmm."]}, "run_times": {"this_property": ["HSE06 single point with band energies (14 atoms, 36 k-points, bands at 6 k-points, spin-polarised): 28 s on 16 vCPUs (AMD EPYC)."]}}